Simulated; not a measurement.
{"formula": "Cs4Ag3F10", "space_group": "I4/mmm", "property": "relaxed structure and formation energy", "method": {"name": "r²SCAN", "program": "dft", "known_error": "On oxides and halides in our tests, it missed measured formation enthalpies by 0.07 eV per atom and volumes by 1% on average. Its competing phases and elements may have used any of our builds. Put on one zero, their energies agreed within 0.13 meV per atom in nine of ten, but about one magnetic run in fifty ended in another state."}, "notes": ["A learned potential took the relaxation's first steps, and DFT finished it. No distortion of lower symmetry was looked for, except any that an order of spins or orbitals brings, so the crystal may be unstable against one.", "The hull is built from a list of measured and predicted phases of these elements, in the same method. Most of those were relaxed by a learned potential and then loosely by DFT, which in a few left the potential's cell as it was.", "In our tests the cohesive energies of 22 transition metals missed by 0.4 eV per atom on average, and a compound carries its elements' errors in proportion.", "The states at the Fermi level are averaged over about 0.1 eV.", "A label such as Cs1 counts that element's sites, in the structure's order.", "The formation energy is relative to bcc Cs, fcc Ag and F₂ molecules.", "Without a U, r²SCAN can turn an insulating oxide or halide with moments into a metal.", "r²SCAN can give a metal moments that are too large, or that the real one lacks, and can choose the wrong order."], "caution": "Some of these results are doubtful; see the notes after them.", "values": {"formation_energy_eV_per_atom": -2.172, "energy_above_hull_meV_per_atom": 12, "cohesive_energy_eV_per_atom": 3.36, "band_gap_eV": 0.0, "states_at_fermi_level_per_eV_per_atom": 0.23, "unenhanced_sommerfeld_coefficient_mJ_per_K2_per_mol_of_atoms": 0.54, "density_g_per_cm3": 5.46, "volume_Å3_per_atom": 18.7, "magnetic_order": "ferromagnetic", "kind_of_order_is_decided_in_this_method": false, "net_moment_μB_per_formula_unit": 1.07, "dimensions_of_bonding": 3, "is_polar": false, "nearest_neighbours_Å": {"Ag–F": 2.16, "Cs–F": 3.01}, "neighbours": {"Cs1": "9 F (1 at 3.01, 4 at 3.06 and 4 at 3.15 Å)", "Cs2": "12 F (4 at 3.11, 4 at 3.14 and 4 at 3.15 Å) [CsF₁₂ cuboctahedron]", "Ag1 and Ag2": "6 F at 2.16 to 2.23 Å [AgF₆ octahedron]", "F1, F2 and F4": "2 Ag at 2.16 to 2.23 Å (180° apart) and 4 Cs at 3.06 to 3.15 Å", "F3": "1 Ag at 2.16 Å and 5 Cs (1 at 3.01 and 4 at 3.15 Å)"}, "shortest_distances_of_other_pairs_Å": {"Cs–Ag": 3.78}, "lowest_mixture_of_other_formulas": [{"formula": "Cs3Ag2F7", "space_group": "Ccce", "share_of_atoms": 0.706, "formation_energy_eV_per_atom": -2.225, "structure_is_by_analogy": true}, {"formula": "CsAgF3", "space_group": "I4/mcm", "share_of_atoms": 0.294, "formation_energy_eV_per_atom": -2.085, "structure_is_from": "the Materials Project"}], "energy_above_that_mixture_meV_per_atom": 12}, "structure": {"cell": {"a": 4.452, "c": 32.085}, "sites": [["Cs", "4e", 0, 0, 0.298], ["Cs", "4e", 0, 0, 0.4322], ["Ag", "2a", 0, 0, 0], ["Ag", "4e", 0, 0, 0.1366], ["F", "4c", 0, 0.5, 0], ["F", "4e", 0, 0, 0.0694], ["F", "4e", 0, 0, 0.2041], ["F", "8g", 0, 0.5, 0.1367]], "relaxed_in": "r²SCAN", "before_relaxation": {"source": "a calculated one from the Alexandria database", "space_group": "I4/mmm", "cell": {"a": 4.518, "c": 32.735}, "sites": [["Cs", "4e", 0, 0, 0.2978], ["Cs", "4e", 0, 0, 0.4322], ["Ag", "2a", 0, 0, 0], ["Ag", "4e", 0, 0, 0.1368], ["F", "4c", 0, 0.5, 0], ["F", "4e", 0, 0, 0.0687], ["F", "4e", 0, 0, 0.205], ["F", "8g", 0, 0.5, 0.1367]]}}, "notes_on_the_results": {"notes": ["Through its 6 F, Ag1 shares corners with 6 Ag (Ag–F–Ag 180°). Through its 6 F, Ag2 shares corners with 5 Ag (Ag–F–Ag 180°). That count leaves out Cs.", "Learned potentials relaxed some other structures of this formula and put them higher, and DFT didn't calculate them, so one may still be lower. The nearest is in space group C2/m, and is estimated to lie about 55 meV per atom higher.", "The relaxed crystal is itself among the listed phases, one from Alexandria.", "The magnetic order is undecided, since the lowest states are too close to rank with confidence.", "Its electrons could fill whole bands, but these overlap the next by at least 1.54 eV."]}, "run_times": {"relaxation_and_ground_state": ["The learned potential PET-MAD, first guess at the structure, which DFT may not use (17 atoms): 17 s on 4 vCPUs (AMD EPYC).", "r²SCAN single point, 6 runs (17 atoms): from 13 s (25 k-points, spin-polarised) to 49 s (81 k-points, spin-polarised, light settings) on 4 vCPUs (Intel Xeon), summing to 2.8 min.", "r²SCAN single point, 10 runs (spin-polarised): from 13 s (34 atoms, 64 k-points, light settings) to 31 s (34 atoms, 100 k-points, light settings) on 16 vCPUs, summing to 3.3 min.", "r²SCAN relaxation (17 atoms, 144 k-points, spin-polarised, 7 steps): 27 s on 16 vCPUs (AMD EPYC).", "r²SCAN single point with band energies (17 atoms, 288 k-points, bands at 91 k-points, spin-polarised): 27 s on 16 vCPUs (AMD EPYC).", "Together these used 79 vCPU-minutes."]}}